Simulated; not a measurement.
{"formula": "Hg2ZnS3", "space_group": "Cmc2_1", "property": "point defect", "of": {"defect": "Li on Zn's site"}, "method": {"name": "HSE06 supercell at one k-point, with the atoms held where r²SCAN left them after a search in PBEsol, and corrected for its size", "program": "VASP 6.6.1, with our DFT code for the band gap and the permittivities, and pydefect 0.10.1 for the correction", "known_error": "Only two deep acceptors' levels were checked, which were 0.06 and 0.13 eV deeper than measured."}, "notes": ["Charges from +1 to −1 were calculated, in a supercell of 48 atoms whose images lie 9.7 Å apart. There, at one mean-value k-point, away from Γ, VASP relaxed nine defect structures with PBEsol, and then, with r²SCAN, the best at each charge that the defect held. A relaxation stops, often at its first step in the second functional, once it is predicted to gain under 4 meV more in the first or 8 meV in the second, and that gain is counted. One that runs out of steps may have up to 50 meV left. The size correction (after Kumagai and Oba) uses a static permittivity of 15.1 to 16.4 by axis.", "This Li has no valence electron left to give once the defect's charge is −1, so at +1 the further holes are on the host's atoms. Only the nearest neighbours are listed, so longer bonds may be left out."], "caution": "The crystal's structure or ground state is in some doubt; see the notes after the results.", "structure": {"cell": {"a": 12.163, "b": 7.035, "c": 6.626}, "sites": [["Hg", "8b", 0.1621, 0.1712, 0], ["Zn", "4a", 0, 0.3397, 0.4985], ["S", "4a", 0, 0.3579, 0.8524], ["S", "8b", 0.1558, 0.1774, 0.3876]], "relaxed_in": "r²SCAN", "starting_structure": "a calculated one from the Alexandria database"}, "values": {"host_band_gap_eV": 1.26, "stable_charges": [1, -1], "transition_levels": [{"charges": "+1/-1", "above_valence_band_eV": 0.41, "below_conduction_band_eV": 0.85}]}, "ground_state": {"method": "r²SCAN", "program": "our DFT code", "energy_above_hull_meV_per_atom": 27, "magnetic_order": "none"}, "notes_on_the_results": {"notes": ["VASP then ran HSE06 on two of the defect's structures and on the perfect cell, with the atoms held. Those are the states that were stable in r²SCAN or might become so, and the hybrid hasn't tested any other charge. The valence-band top is the perfect cell's highest level, moved by r²SCAN's step from its k-point to the true top, and the gap of 1.3 eV is HSE06's by our DFT code. These values leave out spin–orbit coupling, which narrows the ground state's gap by 0.02 eV.", "As the Fermi level rises through the gap, the defect's charge goes from +1 to −1. (+1/−1) lies 0.41 eV above the valence-band top and 0.85 eV below the conduction-band bottom. It takes more than one electron at once (negative U), and there the charge 0 lies 0.38 eV higher by a hydrogen-like estimate.", "Counting from the valence-band top, the study from r²SCAN's energies, in the same gap, has (+1/−1) at 0.31 eV.", "At a charge of −1, it has 4 S at 2.38 Å, where Zn had 4 S at 2.34 Å. At a charge of +1, it has 4 S at 2.28 to 2.39 Å, where Zn had 4 S at 2.34 Å, and lies 0.4 Å off the site, and 2 S atoms have moved 0.8 to 1.0 Å off their sites, and two S have formed a bond of 2.10 Å.", "The remaining notes are on the crystal's structure and ground state.", "Without spin–orbit coupling, a narrow gap in r²SCAN of a compound of Sb, Te, Hg or Tl can be too wide as well as too narrow."]}, "run_times": {"this_property": ["Our DFT code, r²SCAN single point (12 atoms, 36 k-points): 11 s on 4 vCPUs (AMD EPYC).", "Our DFT code, HSE06 single point (12 atoms, 64 k-points): 1.7 min on 16 vCPUs (AMD EPYC).", "Our DFT code, r²SCAN single point with band energies (12 atoms, 64 k-points, bands at 4 k-points): 15 s on 4 vCPUs (AMD EPYC).", "Our DFT code, r²SCAN DFPT Γ-point phonons, permittivity and Born charges with their ground state (12 atoms, 126 k-points, further k-points of its own for the field's response): 1.8 min on 16 vCPUs (AMD EPYC).", "pydefect, finite-size charge corrections, 10 runs: 2 to 3 s each on 4 vCPUs, summing to 22 s.", "Its runs, timed or not, include those on the perfect crystal, and the semilocal search for the defect's structures."]}}